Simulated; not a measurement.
{"formula": "YCo12B6", "space_group": "R-3m", "property": "surface energy and work function", "of": {"face": "(1 0 -1 1)", "termination": "half a plane of Y, with 2 Co at 0.72 Å beneath it as cut"}, "method": {"name": "r²SCAN on a slab", "program": "dft", "known_error": "In our r²SCAN tests on four faces of Fe and Ni, work functions were 0.25 to 1.0 eV too low, and Fe's mean surface energy matched measurement; other magnets' are untested."}, "notes": ["The slab was started in the crystal's magnetic order, and no other was tried at the face.", "The surface stress is rough: in our test on one face of a metal, it went from 0.8 to 1.9 N/m with the mesh and the thickness.", "The moments are sizes, for each element's outermost atoms, however deep those lie. Each is within a sphere whose radius is about 0.4 of its atom's shortest bond, so a change in that bond at the face changes the value by that alone.", "The cut leaves half of one plane on each side, and a face that ends in a whole plane can have very different values.", "The cut breaks 26.4 Co–Co (2.46 to 2.51 Å), 26.4 Y–Co (3.07 to 3.21 Å), 11.7 Co–B (2.02 Å) and 8.8 Y–B (3.00 Å) bonds per nm², for the two new faces together.", "The slab is bare and stoichiometric. A learned potential (PET-OMat) chose its cut and starting positions, from which r²SCAN relaxed it. A reconstruction may have been missed, and no other thickness was tried.", "The remaining notes are on the crystal's structure and ground state.", "r²SCAN puts the magnetic metals Cr, Fe and Co too low in energy beside many of their compounds, so one that has been made can seem unstable, most of all where that element is among its competing phases.", "r²SCAN can give a metal moments that are too large, or that the real one lacks, and can choose the wrong order."], "structure": {"cell": {"a": 9.342, "c": 7.358}, "sites": [["Y", "3a", 0, 0, 0], ["Co", "18g", 0.3674, 0, 0.5], ["Co", "18h", 0.0907, 0.9093, 0.3671], ["B", "18h", 0.1493, 0.8507, 0.6199]], "relaxed_in": "r²SCAN", "starting_structure": "a calculated one from the Materials Project", "slab": {"atoms": 76, "thickness_A": 10.9, "surface_cell": {"a": 7.29, "b": 9.34, "gamma": 90.0}}}, "values": {"surface_energy_J_per_m2": 2.55, "work_function_eV": 4.01, "tensile_surface_stress_averaged_over_directions_N_per_m": 1.4, "outer_atoms_move_out_from_slab_middle_A": {"Y": -0.38}, "moment_within_spheres_of_topmost_atoms_μB": {"Co": 1.36}, "their_moment_within_spheres_in_the_crystal_μB": {"Co": 0.46}}, "ground_state": {"method": "r²SCAN", "program": "dft", "energy_above_hull_meV_per_atom": 22, "magnetic_order": "ferromagnetic"}, "notes_on_the_results": {"notes": ["Another cut of this face gives 2.55 J/m², as the mean of its two sides."]}, "run_times": {"this_property": ["The learned potential PET-OMat, first guess at the structure, which DFT may not use (19 atoms): 11 s on 4 vCPUs (Intel Xeon).", "The learned potential PET-OMat, screening and relaxations of candidate slabs, 4 runs: from 61 s (at most 96 atoms, 1 face) to 4.9 min (at most 96 atoms, 10 faces) on 16 vCPUs (AMD EPYC), summing to 11 min.", "r²SCAN relaxation in a fixed cell, 4 runs (spin-polarised, cell with vacuum): from 3.4 min (57 atoms, 25 k-points, 7 steps) to 6.3 min (57 atoms, 35 k-points, 7 steps) on 16 vCPUs (AMD EPYC), summing to 19 min.", "r²SCAN single point, 8 runs (spin-polarised): from 84 s (19 atoms, 1,200 k-points) to 5.6 min (57 atoms, 80 k-points, cell with vacuum) on 16 vCPUs (AMD EPYC), summing to 27 min.", "Together these used 15 vCPU-hours.", "These runs were for 4 cuts of its faces together."]}}